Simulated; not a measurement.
{"formula": "Ti2Ni2GaSb", "space_group": "I-42d", "property": "point defect", "of": {"defect": "O on Sb's site"}, "method": {"name": "r²SCAN supercell at one k-point, searched from several starting structures in PBEsol, corrected for its size, and set against HSE06's band edges", "program": "VASP 6.6.1, with our DFT code for the band edges and the permittivity, and pydefect 0.10.1 for the correction"}, "notes": ["Charges from +1 to −3 were calculated, in a supercell of 60 atoms whose images lie 10.8 Å apart. There, at one mean-value k-point, away from Γ, VASP relaxed 23 defect structures with PBEsol, and then, with r²SCAN, the best at each charge that the defect held. A relaxation stops, often at its first step in the second functional, once it is predicted to gain under 4 meV more in the first or 8 meV in the second, and that gain is counted. One that runs out of steps may have up to 50 meV left. The size correction (after Kumagai and Oba) uses a static permittivity of 28 to 29 by axis.", "O₂ is taken as no richer than at 1000 K and 1 bar, and all else is at 0 K.", "The remaining notes are on the crystal's structure and ground state.", "In an intermetallic compound, boride, carbide or silicide of a transition metal, the gap in r²SCAN can be too wide as well as too narrow."], "caution": "Some of these results are doubtful; see the notes after them.", "values": {"host_band_gap_eV": 0.71, "stable_charges": null, "transition_levels": [{"charges": "+1/0", "above_valence_band_eV": null, "below_conduction_band_eV": null}, {"charges": "0/-1", "above_valence_band_eV": null, "below_conduction_band_eV": null}], "formation_energy_with_fermi_level_at_valence_band_top_eV": {"+1": 5.0, "0": null, "-1": 5.87, "-2": 6.61, "-3": 7.55}, "formation_energy_with_fermi_level_in_mid_gap_eV": null, "growth_for_these_energies": {"favours_the_defect": "most", "chemical_potentials_from_elements_at_0_K_eV": {"O": -4.6, "Sb": -0.68}, "in_equilibrium_with": ["solid Ni₂TiGa from the Materials Project", "solid TiO from the Materials Project"]}, "unpaired_electrons": {"+1": 0, "0": 1, "-1": null}}, "structure": {"cell": {"a": 5.783, "c": 11.537}, "sites": [["Ti", "8c", 0, 0, 0.2422], ["Ni", "8d", 0.2453, 0.25, 0.125], ["Ga", "4a", 0, 0, 0], ["Sb", "4b", 0, 0, 0.5]], "relaxed_in": "r²SCAN", "starting_structure": "a calculated one from the Open Quantum Materials Database"}, "ground_state": {"method": "r²SCAN", "program": "our DFT code", "energy_above_hull_meV_per_atom": 0, "magnetic_order": "none"}, "notes_on_the_results": {"notes": ["Aligned by the mean electrostatic potential, HSE06's valence-band top lies 0.16 eV below r²SCAN's, and its conduction-band bottom 0.06 eV below r²SCAN's, whose gap is 0.61 eV with the supercell's settings. These values leave out spin–orbit coupling, which hardly changes the ground state's gap. Unless it is said below, a deep level stays put while those edges move, so its depth changes by that edge's shift.", "At a charge of +1, it has 1 Ni at 1.84 Å and 2 Ti at 1.92 to 1.95 Å, where Sb had 4 Ni at 2.52 Å and 6 Ti at 2.89 to 2.97 Å (of which 4 Ti are now 3.29 to 4.47 Å away and 3 Ni are now 2.95 to 4.03 Å away), and lies 1.8 Å off the site. At a charge of −1, it has 3 Ti at 1.93 to 3.05 Å and 2 Ni at 1.96 to 2.71 Å, where Sb had 4 Ni at 2.52 Å and 6 Ti at 2.89 to 2.97 Å (of which 3 Ti are now 3.49 to 3.98 Å away and 2 Ni are now 2.81 to 3.77 Å away), and lies 1.4 Å off the site.", "The following capture's numbers are only for information, and aren't settled, since the energy of one of its two charges isn't. At a charge of −1 the defect can capture a hole from the valence-band top, which frees 0.42 eV. Its luminescence isn't settled, since with the atoms held the charge of 0 came out below its relaxed state, so these numbers are only for information. The relaxation is −0.09 eV within the cell, and −0.07 eV with the correction for its size, which would put the emission's peak at 0.48 eV. This capture is at the level (0/−1), 0.42 eV above the valence-band top and 0.30 eV below the conduction-band bottom. That isn't among the levels above, since the state at a charge of 0 misses being stable by 0.02 eV where it comes nearest. In that state, with one unpaired electron and 50% of the atoms' spin on three Ti, it has 1 Ni at 1.84 Å and 2 Ti at 1.92 to 1.95 Å, where Sb had 4 Ni at 2.52 Å and 6 Ti at 2.89 to 2.97 Å (of which 4 Ti are now 3.19 to 4.44 Å away and 3 Ni are now 3.01 to 4.03 Å away), and lies 1.7 Å off the site.", "The spin isn't settled, since with two unpaired electrons the charge of −1 lies only about 0.10 eV higher than with none.", "At a charge of 0 the search missed a lower structure, that of the next charge, so its energy and levels aren't settled. That charge may be the lowest in mid-gap, so the energy there isn't settled.", "These numbers aren't settled, and are only for information. The charges that came out stable are +1 and −1. With the Fermi level at the valence-band top, the formation energy came out at 5.45 eV at a charge of 0. Counted from the valence-band top, the runs put the level (+1/−1) at 0.43 eV. In mid-gap the formation energy came out at 5.36 eV.", "At a charge of −2 and −3, where it isn't stable, the last carriers may be the band's own, which only so small a cell holds near the defect. Each charge's spin was chosen at a k-point that splits degenerate levels, and in PBEsol unless another came close there, so a higher one may be the true one. Only the nearest neighbours are listed, so longer bonds may be left out."], "on_the_method": {"known_error": "Twenty donors' levels were 0.15 eV from measured ones on average, but the seven deeper than 0.1 eV were 0.4 off and the worst 1.4; formation energies were 0.5 eV off for Schottky and Frenkel pairs, nearly all in halides, and a like calculation of neutral oxygen vacancies was 0.8 eV off."}}, "run_times": {"this_property": ["Our DFT code, r²SCAN single point (12 atoms, 75 k-points): 10 s on 4 vCPUs (AMD EPYC).", "Our DFT code, HSE06 single point with band energies (12 atoms, 75 k-points, bands at 2 k-points): 1.9 min on 16 vCPUs (AMD EPYC).", "Our DFT code, r²SCAN single point with band energies (12 atoms, 5×5×5 k-mesh, bands at 4 k-points): 13 s on 4 vCPUs (AMD EPYC).", "Our DFT code, r²SCAN DFPT Γ-point phonons, permittivity and Born charges with their ground state (12 atoms, 200 k-points, further k-points of its own for the field's response): 89 s on 16 vCPUs (AMD EPYC).", "pydefect, finite-size charge corrections, 25 runs: 2 to 3 s each on 4 vCPUs, summing to 61 s.", "Its runs, timed or not, include those on the perfect crystal, and any on an element, but not those behind its hull of competing phases."]}}